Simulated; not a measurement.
{"formula": "C13H20N2O5", "space_group": "C2/c", "property": "orbital make-up of the electronic states", "method": {"name": "r²SCAN+rVV10, with Löwdin's projections of the states", "program": "our DFT code", "known_error": "In our tests on 61 crystals, our DFT code and VASP agreed within 0.05 eV on a centre and 1 point on a share nine times in ten, but another choice of orbitals often changes a share by 10 to 60% of itself, and typically moves a centre by 0.1 eV, or by 0.3 for an early metal's d and 0.7 for a metal's p."}, "notes": ["Our DFT code projects the states on free atoms' orbitals, made orthogonal by Löwdin's method, and our own script averages over energy, so counts and shares are approximate.", "A shell's centre is the mean energy of the middle 80% of its filled states, over all its element's atoms, and its marks are the means around their 10% and 90% points. Its count includes its share of the bonds, so a formally empty shell has one too.", "What a shell has below the lowest energy that is counted, as in the 2s bands of N, O and F, is left out, so its count can be short.", "Energies are from the valence-band top, and states are counted down to −12 eV. A shell may have gaps between its marks, so its centre is a mean and needn't be a level. Weight in a distant band can pull a mark far out, and the centre too.", "The shares of the highest filled and the lowest empty state are means over any states that are degenerate with them. Those within 0.3 eV can differ, since a flatter band nearby can outweigh that state.", "The rest of the states lies in shells that aren't named, such as most elements' outer s, or in no orbital, as between the atoms.", "The remaining notes are on the crystal's structure and ground state.", "In a crystal of molecules, the gap in r²SCAN+rVV10 was typically 35 to 45% narrower than by G₀W₀ in our tests."], "values": {"filled_shells": {"C 2p": {"electrons_per_atom": 2.7, "centre_eV": -4.86, "lower_mark_eV": -8.4, "upper_mark_eV": -1.6}, "H 1s": {"electrons_per_atom": 0.7, "centre_eV": -5.15, "lower_mark_eV": -9.4, "upper_mark_eV": -2.6}, "O 2p": {"electrons_per_atom": 4.5, "centre_eV": -3.54, "lower_mark_eV": -7.5, "upper_mark_eV": -0.9}, "N 2p": {"electrons_per_atom": 3.8, "centre_eV": -4.72, "lower_mark_eV": -9.5, "upper_mark_eV": 0.0}}, "shares_within_0.3_eV_of_the_valence_band_top_percent": {"N 2p": 77, "C 2p": 11, "H 1s": 6, "O 2p": 3, "the rest": 2}, "shares_within_0.3_eV_of_the_conduction_band_bottom_percent": {"C 2p": 72, "O 2p": 21, "H 1s": 3, "the rest": 5}, "shares_of_the_highest_filled_state_percent": {"N 2p": 76, "C 2p": 12, "H 1s": 6, "O 2p": 4, "the rest": 2}, "shares_of_the_lowest_empty_state_percent": {"C 2p": 71, "O 2p": 20, "H 1s": 4, "the rest": 5}}, "structure": {"cell": {"a": 20.384, "b": 4.536, "c": 16.378, "beta": 117.99}, "sites": [["C", "4e", 0, 0.1289, 0.25], ["C", "8f", 0.0612, 0.2444, 0.0971], ["C", "8f", 0.1322, 0.1103, 0.3636], ["C", "8f", 0.1341, 0.2614, 0.4475], ["C", "8f", 0.1402, 0.2831, 0.1176], ["C", "8f", 0.1696, 0.0934, 0.0679], ["C", "8f", 0.186, 0.4812, 0.1774], ["H", "8f", 0.0233, 0.2703, 0.0235], ["H", "8f", 0.0574, 0.2518, 0.8003], ["H", "8f", 0.0467, 0.4026, 0.1361], ["H", "8f", 0.0514, 0.0223, 0.1151], ["H", "8f", 0.0922, 0.4342, 0.4267], ["H", "8f", 0.1461, 0.2766, 0.3257], ["H", "8f", 0.175, 0.0598, 0.8861], ["H", "8f", 0.1676, 0.3749, 0.7156], ["H", "8f", 0.1892, 0.3527, 0.4906], ["H", "8f", 0.2426, 0.5051, 0.1894], ["O", "4e", 0, 0.4044, 0.25], ["O", "8f", 0.1144, 0.0599, 0.5005], ["O", "8f", 0.2343, 0.0761, 0.0849], ["N", "8f", 0.0618, 0.0286, 0.8036]], "relaxed_in": "r²SCAN+rVV10", "starting_structure": "a measured one from the Crystallography Open Database"}, "ground_state": {"method": "r²SCAN+rVV10", "program": "our DFT code", "energy_above_hull_meV_per_atom": 174, "magnetic_order": "none"}, "notes_on_the_results": {"notes": ["The remaining notes are on the crystal's structure and ground state.", "Its volume ends 6% smaller than in the measured structure from which it began. The calculation leaves out thermal and zero-point expansion."]}, "run_times": {"this_property": ["Our DFT code, r²SCAN+rVV10 single point with density of states (80 atoms, 6×6×6 k-mesh, 13×13×13 k-mesh for the density of states): 8.5 min on 16 vCPUs (AMD EPYC)."]}}